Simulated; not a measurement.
{"formula": "La4Ni3O10", "space_group": "Cmce", "property": "magnetic order and moments", "units": {"net spin moment": "μB per formula unit", "spin moment of Ni": "μB"}, "notes": ["An atom's calculated moment is the spin within a sphere whose radius is about 0.4 of its shortest bond. That isn't what is measured: in an ionic crystal it leaves out part of the ion's spin, a tenth in one test. So no difference from a measured moment is worked out.", "The measured volume is a single paper's, mostly at room temperature, and other papers' can differ from it by 1 or 2%.", "A hybrid's magnetic order is among a few collinear orders from r²SCAN's search.", "A ground state's net spin moment is of the spins alone.", "A ground state's spin moment of Ni is of the spin within an atomic sphere.", "A ground state's magnetic order is among collinear orders.", "The starting structure is a measured one from the Crystallography Open Database, with 34 atoms in the primitive cell.", "The ground states with a U are in r²SCAN+U (U = 2.4 eV on Ni) and PBE+U (U = 6.2 eV on Ni).", "Each ground state has the lowest of a few collinear magnetic orders, which needn't be the real crystal's.", "A method without structure_from relaxed the crystal itself. Its time sums all of its runs on this crystal, with any search of magnetic orders. A method with structure_from starts from that ground state, whose runs its time leaves out, and so does one with relaxed_again_from, which then relaxes the crystal by its own method. Runs on elements and free atoms, which many crystals share, are mostly left out too. Machines differ, so like runs' times can differ severalfold. K-points are counted before symmetry."], "notes_on_several_methods": [{"methods": ["PBE", "PBEsol", "revPBE", "BEEF-vdW", "optB86b-vdW", "optB88-vdW", "PBE+D3", "rev-vdW-DF2", "revPBE+D3", "rVV10", "vdW-DF2", "vdW-DF3-opt2", "r²SCAN", "r²SCAN+D3", "r²SCAN+D4", "r²SCAN+rVV10"], "note": "The ground state's runs didn't search the filling of the open d or f shell, so a state of lower energy, perhaps with a gap, may have been missed."}], "calculated": {"the local density approximation": [{"method": "LDA", "program": "our DFT code", "values": {"magnetic order": "none", "net spin moment": 0.0, "spin moment of Ni": 0.0}, "volume_above_measured_percent": -6.8, "vCPU_hours": 8.7, "longest_run": "Our DFT code, LDA relaxation (34 atoms, 240 k-points, spin-polarised, 5 steps): 7.0 min on 16 vCPUs (Intel Xeon)"}], "GGAs": [{"method": "AM05", "program": "VASP 6.6.1", "values": {"magnetic order": "none", "net spin moment": 0.0, "spin moment of Ni": 0.0}, "volume_above_measured_percent": -3.5}, {"method": "BLYP", "program": "our DFT code", "qualified_as": {"magnetic order": "its energy against the other sort of order wasn't established", "net spin moment": "in its own antiferromagnetic order"}, "values": {"magnetic order": "antiferromagnetic", "net spin moment": 0.0, "spin moment of Ni": 1.07}, "volume_above_measured_percent": 6.7, "vCPU_hours": 32, "longest_run": "Our DFT code, BLYP relaxation (68 atoms, 50 k-points, spin-polarised, 13 steps): 5.8 min on 16 vCPUs (AMD EPYC)"}, {"method": "PBE", "program": "our DFT code", "qualified_as": {"net spin moment": "in its own antiferromagnetic order"}, "values": {"magnetic order": "antiferromagnetic", "net spin moment": 0.0, "spin moment of Ni": 0.97}, "volume_above_measured_percent": 1.8, "vCPU_hours": 32, "longest_run": "Our DFT code, PBE relaxation (68 atoms, 135 k-points, spin-polarised, 3 steps): 13 min on 16 vCPUs (AMD EPYC)"}, {"method": "PBEsol", "program": "our DFT code", "qualified_as": {"net spin moment": "in its own antiferromagnetic order"}, "values": {"magnetic order": "antiferromagnetic", "net spin moment": 0.0, "spin moment of Ni": 0.35}, "volume_above_measured_percent": -3.6, "vCPU_hours": 26, "longest_run": "Our DFT code, PBEsol single point (68 atoms, 120 k-points, spin-polarised): 14 min on 16 vCPUs (Intel Xeon)"}, {"method": "revPBE", "program": "our DFT code", "qualified_as": {"net spin moment": "in its own antiferromagnetic order"}, "values": {"magnetic order": "antiferromagnetic", "net spin moment": 0.0, "spin moment of Ni": 1.02}, "volume_above_measured_percent": 5.0, "vCPU_hours": 24, "longest_run": "Our DFT code, revPBE relaxation (68 atoms, 120 k-points, spin-polarised, 11 steps): 26 min on 16 vCPUs (Intel Xeon)", "notes_on_the_results": {"notes": ["Its relaxed structure has space group P-1."]}}, {"method": "RPBE", "program": "our DFT code", "qualified_as": {"magnetic order": "its energy against the other sort of order wasn't established", "net spin moment": "in its own antiferromagnetic order"}, "values": {"magnetic order": "antiferromagnetic", "net spin moment": 0.0, "spin moment of Ni": 1.11}, "volume_above_measured_percent": 5.4, "vCPU_hours": 55, "longest_run": "Our DFT code, RPBE relaxation (68 atoms, 120 k-points, spin-polarised, 12 steps): 38 min on 16 vCPUs (Intel Xeon)"}], "GGAs with dispersion forces": [{"method": "BEEF-vdW", "program": "VASP 6.6.1", "qualified_as": {"magnetic order": "undecided", "net spin moment": "in its own antiferromagnetic order"}, "values": {"magnetic order": "antiferromagnetic", "net spin moment": 0.0, "spin moment of Ni": 0.82}, "volume_above_measured_percent": 3.3}, {"method": "optB86b-vdW", "program": "VASP 6.6.1", "qualified_as": {"net spin moment": "in its own antiferromagnetic order"}, "values": {"magnetic order": "antiferromagnetic", "net spin moment": 0.0, "spin moment of Ni": 0.46}, "volume_above_measured_percent": -1.5}, {"method": "optB88-vdW", "program": "VASP 6.6.1", "qualified_as": {"net spin moment": "in its own antiferromagnetic order"}, "values": {"magnetic order": "antiferromagnetic", "net spin moment": 0.0, "spin moment of Ni": 0.56}, "volume_above_measured_percent": 0.3}, {"method": "PBE+D3", "program": "our DFT code", "qualified_as": {"net spin moment": "in its own antiferromagnetic order"}, "values": {"magnetic order": "antiferromagnetic", "net spin moment": 0.0, "spin moment of Ni": 0.87}, "volume_above_measured_percent": -0.6, "vCPU_hours": 17, "longest_run": "Our DFT code, PBE+D3 single point (34 atoms, 60 k-points, spin-polarised, light settings): 5.3 min on 16 vCPUs (Intel Xeon)"}, {"method": "rev-vdW-DF2", "program": "VASP 6.6.1", "qualified_as": {"net spin moment": "in its own antiferromagnetic order"}, "values": {"magnetic order": "antiferromagnetic", "net spin moment": 0.0, "spin moment of Ni": 0.46}, "volume_above_measured_percent": -1.1}, {"method": "revPBE+D3", "program": "our DFT code", "qualified_as": {"net spin moment": "in its own antiferromagnetic order"}, "values": {"magnetic order": "antiferromagnetic", "net spin moment": 0.0, "spin moment of Ni": 0.95}, "volume_above_measured_percent": -0.3, "vCPU_hours": 47, "longest_run": "Our DFT code, revPBE+D3 single point (34 atoms, 243 k-points, spin-polarised): 18 min on 32 vCPUs (Intel Xeon)"}, {"method": "rVV10", "program": "VASP 6.6.1", "qualified_as": {"net spin moment": "in its own antiferromagnetic order"}, "values": {"magnetic order": "antiferromagnetic", "net spin moment": 0.0, "spin moment of Ni": 0.72}, "volume_above_measured_percent": 3.4}, {"method": "vdW-DF-cx", "program": "VASP 6.6.1", "values": {"magnetic order": "none", "net spin moment": 0.0, "spin moment of Ni": 0.0}, "volume_above_measured_percent": -2.9}, {"method": "vdW-DF2", "program": "VASP 6.6.1", "qualified_as": {"magnetic order": "its energy against the other sort of order wasn't established"}, "values": {"magnetic order": "ferrimagnetic", "net spin moment": 1.47, "spin moment of Ni": 0.96}, "volume_above_measured_percent": 9.8}, {"method": "vdW-DF3-opt2", "program": "VASP 6.6.1", "qualified_as": {"net spin moment": "in its own antiferromagnetic order"}, "values": {"magnetic order": "antiferromagnetic", "net spin moment": 0.0, "spin moment of Ni": 0.43}, "volume_above_measured_percent": -1.6}], "meta-GGAs": [{"method": "r²SCAN", "program": "our DFT code", "qualified_as": {"magnetic order": "undecided"}, "values": {"magnetic order": "ferromagnetic", "net spin moment": 4.0, "spin moment of Ni": 1.3}, "volume_above_measured_percent": 0.2, "vCPU_hours": 22, "longest_run": "Our DFT code, r²SCAN relaxation (34 atoms, 100 k-points, spin-polarised, 15 steps): 26 min on 16 vCPUs (AMD EPYC)"}, {"method": "r²SCAN+D3", "program": "our DFT code", "qualified_as": {"magnetic order": "undecided"}, "values": {"magnetic order": "ferromagnetic", "net spin moment": 4.0, "spin moment of Ni": 1.29}, "volume_above_measured_percent": -0.8, "vCPU_hours": 17, "longest_run": "Our DFT code, r²SCAN+D3 single point (68 atoms, 30 k-points, spin-polarised, light settings): 13 min on 16 vCPUs (Intel Xeon)"}, {"method": "r²SCAN+D4", "program": "our DFT code", "qualified_as": {"magnetic order": "undecided"}, "values": {"magnetic order": "ferromagnetic", "net spin moment": 4.0, "spin moment of Ni": 1.29}, "volume_above_measured_percent": -0.5, "vCPU_hours": 15, "longest_run": "Our DFT code, r²SCAN+D4 relaxation (34 atoms, 100 k-points, spin-polarised, 15 steps): 19 min on 16 vCPUs (AMD EPYC)"}, {"method": "r²SCAN+rVV10", "program": "our DFT code", "qualified_as": {"magnetic order": "undecided"}, "values": {"magnetic order": "ferromagnetic", "net spin moment": 4.0, "spin moment of Ni": 1.29}, "volume_above_measured_percent": -0.8, "vCPU_hours": 27, "longest_run": "Our DFT code, r²SCAN+rVV10 relaxation (34 atoms, 100 k-points, spin-polarised, 14 steps): 27 min on 16 vCPUs (AMD EPYC)"}], "functionals with a Hubbard U": [{"method": "PBE+U", "program": "our DFT code", "qualified_as": {"magnetic order": "undecided"}, "values": {"magnetic order": "ferromagnetic", "net spin moment": 4.0, "spin moment of Ni": 1.52}, "volume_above_measured_percent": 5.2, "vCPU_hours": 9.1, "longest_run": "Our DFT code, PBE+U relaxation (34 atoms, 100 k-points, spin-polarised, 12 steps): 3.8 min on 16 vCPUs (AMD EPYC)"}, {"method": "r²SCAN+U", "program": "our DFT code", "qualified_as": {"magnetic order": "undecided"}, "values": {"magnetic order": "ferromagnetic", "net spin moment": 4.0, "spin moment of Ni": 1.43}, "volume_above_measured_percent": 1.1, "vCPU_hours": 16, "longest_run": "Our DFT code, r²SCAN+U relaxation (34 atoms, 100 k-points, spin-polarised, 14 steps): 6.3 min on 16 vCPUs (Intel Xeon)"}], "hybrid functionals": [{"method": "B3LYP", "program": "our DFT code", "qualified_as": {"magnetic order": "its energy against the other sort of order wasn't established"}, "values": {"magnetic order": "ferromagnetic", "net spin moment": 4.0, "spin moment of Ni": 1.44}, "volume_above_measured_percent": 4.2, "vCPU_hours": 85, "longest_run": "Our DFT code, B3LYP relaxation (34 atoms, 30 k-points, spin-polarised, 12 steps): 57 min on 32 vCPUs (AMD EPYC)"}, {"method": "HSE06", "program": "our DFT code", "qualified_as": {"magnetic order": "its energy against the other sort of order wasn't established"}, "values": {"magnetic order": "ferromagnetic", "net spin moment": 4.0, "spin moment of Ni": 1.47}, "volume_above_measured_percent": 0.3, "vCPU_hours": 70, "longest_run": "Our DFT code, HSE06 relaxation (34 atoms, 30 k-points, spin-polarised, 8 steps): 41 min on 32 vCPUs (AMD EPYC)"}, {"method": "HSE06+D3", "program": "our DFT code", "qualified_as": {"magnetic order": "its energy against the other sort of order wasn't established"}, "values": {"magnetic order": "ferromagnetic", "net spin moment": 4.0, "spin moment of Ni": 1.45}, "volume_above_measured_percent": -2.8, "vCPU_hours": 72, "longest_run": "Our DFT code, HSE06+D3 relaxation (34 atoms, 30 k-points, spin-polarised, 8 steps): 40 min on 32 vCPUs (AMD EPYC)"}, {"method": "HSEsol", "program": "our DFT code", "qualified_as": {"magnetic order": "its energy against the other sort of order wasn't established"}, "values": {"magnetic order": "ferromagnetic", "net spin moment": 4.0, "spin moment of Ni": 1.43}, "volume_above_measured_percent": -2.9, "vCPU_hours": 65, "longest_run": "Our DFT code, HSEsol relaxation (34 atoms, 30 k-points, spin-polarised, 10 steps): 39 min on 32 vCPUs (AMD EPYC)"}, {"method": "PBE0", "program": "our DFT code", "qualified_as": {"magnetic order": "its energy against the other sort of order wasn't established"}, "values": {"magnetic order": "ferromagnetic", "net spin moment": 4.0, "spin moment of Ni": 1.46}, "volume_above_measured_percent": 0.2, "vCPU_hours": 87, "longest_run": "Our DFT code, PBE0 relaxation (34 atoms, 30 k-points, spin-polarised, 10 steps): 61 min on 32 vCPUs (AMD EPYC)"}, {"method": "r²SCAN0", "program": "our DFT code", "qualified_as": {"magnetic order": "its energy against the other sort of order wasn't established"}, "values": {"magnetic order": "ferromagnetic", "net spin moment": 4.0, "spin moment of Ni": 1.51}, "volume_above_measured_percent": -0.6, "vCPU_hours": 87, "longest_run": "Our DFT code, r²SCAN0 relaxation (34 atoms, 30 k-points, spin-polarised, 11 steps): 76 min on 32 vCPUs (Intel Xeon)"}, {"method": "r²SCANh", "program": "our DFT code", "qualified_as": {"magnetic order": "its energy against the other sort of order wasn't established"}, "values": {"magnetic order": "ferromagnetic", "net spin moment": 4.0, "spin moment of Ni": 1.41}, "volume_above_measured_percent": -0.2, "vCPU_hours": 74, "longest_run": "Our DFT code, r²SCANh relaxation (34 atoms, 30 k-points, spin-polarised, 9 steps): 57 min on 32 vCPUs (Intel Xeon)"}]}, "without_a_value": [{"methods": ["LAK in VASP", "r²SCAN in VASP", "revTPSS in VASP", "MS2 in VASP"], "why": "It gave no result. It was stopped before it finished."}, {"methods": ["SCAN in VASP"], "why": "Our set-up doesn't run it."}, {"methods": ["OFR2 in VASP"], "why": "Our set-up doesn't run it."}]}